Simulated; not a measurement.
{"formula": "NiPt0.5Fe0.5", "space_group": "P4/mmm", "property": "random alloy", "of": {"alloy": "NiPt1-xFex", "x": 0.5}, "method": {"name": "r²SCAN on a special quasirandom cell of 64 atoms, at 0 K and without the entropy of mixing", "program": "The DFT code, and icet 4.0 for the arrangement", "known_error": "We have no test on such alloys, and in our tests on eight alloys of two metals, the mixing energy missed the measured or fitted one by 17 meV per atom on average, and by 48 in Cu–Au."}, "notes": ["The cell's spins were started in the ferromagnetic order that was found for FeNi, but any on Pt as they lie in NiPt. No other start was tried, so a lower state may exist, and a real alloy's spins may be disordered. The mixing energy is taken from each end member's own lowest state, which for NiPt is ferromagnetic.", "In our tests on metals, r²SCAN made strong magnets' moments 14% too large on average, and gave moments to many that have no magnetic order, which can also shift a mixing energy.", "Spin–orbit coupling is left out, though it is strong on Pt, and can change or remove the moments, and with them the order and any gap.", "The distances are means over each shared site's 12 nearest atoms.", "r²SCAN puts the magnetic metals Cr, Fe and Co too low in energy beside many of their compounds, so one that has been made can seem unstable, most of all where that element is among its competing phases. In our tests, the formation energies of CoSb, Co₂P, Zr₂Co, HfCo₂, FeGe, FeSi and Cr₃Si lay about 0.1 to 0.2 eV per atom above measured ones, but those of Pt's alloys with Cr or Fe (CrPt₃, FePt, FePt₃ and Fe₃Pt) lay about as far below."], "caution": "Some of these results are doubtful; see the notes after them.", "structure": {"cell": {"a": 2.617, "c": 3.584}, "sites": [["Ni", "1a", 0, 0, 0], [{"Pt": 0.5, "Fe": 0.5}, "1d", 0.5, 0.5, 0.5]], "relaxed_in": "r²SCAN", "starting_structure": "one between the relaxed NiPt and FeNi, both begun in the structure of NiPt, which is a calculated one from the Materials Project"}, "values": {"mixing_energy_meV_per_atom": -36.5, "interaction_parameter_eV_per_shared_site": -0.292, "formation_energy_eV_per_atom": -0.155, "net_spin_moment_μB_per_atom": 1.25, "mean_sizes_of_spin_moments_in_atomic_spheres_μB": {"Ni": 0.86, "Fe": 3.19, "Pt": 0.33}, "density_g_per_cm3": 12.46, "volume_Å3_per_atom": 12.27, "volume_above_vegards_law_percent": 1.3, "mean_nearest_neighbour_distances_Å": {"Ni–Pt": 2.6, "Ni–Fe": 2.55, "Pt–Pt": 2.69, "Pt–Fe": 2.58, "Fe–Fe": 2.61}}, "ground_state": {"method": "r²SCAN", "program": "dft", "energy_above_hull_meV_per_atom": 88}, "notes_on_the_results": {"notes": ["Those differ slightly, which adds to the error of any difference between the runs, and can by itself fail a check.", "Among measured and predicted phases the hull is of FeNi2Pt (P4/mmm), and lies 124 meV per atom below the end members in this structure, from which the mixing energy is taken.", "The mixing energy takes the end members on the cell's own k-points, and would be −36.2 meV per atom with them on their usual meshes. In our tests on small cells of metals, the k-points left errors of up to 4 meV per atom in the mixing energy.", "The structure is the supercell's average, in NiPt's symmetry, and the atoms lie up to 0.15 Å from its sites. A learned potential took the relaxation's first steps, and DFT finished it.", "The formation energy is relative to ferromagnetic fcc Ni, ferromagnetic bcc Fe and fcc Pt.", "The crystal lies 88 meV per atom above another structure of this formula, one from Alexandria in space group P4/mmm. That structure has a formation energy of −0.242 eV per atom and 12.2 Å³ per atom, and is listed with 4 atoms in its primitive cell. On its own mesh of k-points, that structure's gap is zero in r²SCAN."]}, "run_times": {"this_property": ["r²SCAN single point, 14 runs: from 4 s (2 atoms, 2,592 k-points, light settings) to 17 s (8 atoms, 648 k-points, spin-polarised, light settings) on 4 vCPUs, summing to 2.7 min.", "r²SCAN relaxation, 5 runs (spin-polarised): from 12 s (2 atoms, 3,380 k-points, 5 steps) to 37 s (2 atoms, 7,514 k-points, 5 steps) on 4 vCPUs, summing to 2.1 min.", "r²SCAN relaxation (4 atoms, 3,888 k-points, spin-polarised, 7 steps): 27 s on 16 vCPUs (AMD EPYC).", "r²SCAN single point, 2 runs (spin-polarised, light settings): 7 s (2 atoms, 2,592 k-points) and 12 s (4 atoms, 1,694 k-points) on 4 vCPUs (AMD EPYC).", "r²SCAN single point with band energies (2 atoms, 7,776 k-points, bands at 648 k-points, spin-polarised): 42 s on 4 vCPUs (AMD EPYC 7R43).", "r²SCAN single point with density of states (2 atoms, 5,324 k-points, spin-polarised): 25 s on 4 vCPUs (Intel Xeon Platinum 8488C).", "r²SCAN+SOC single point with density of states (2 atoms, 5,324 k-points): 13 s on one H100 GPU.", "The learned potential PET-OMat, first guess at the structure, which DFT may not use (2 atoms): 10 s on 4 vCPUs (AMD EPYC).", "r²SCAN single point, 19 runs: from 5 s (2 atoms, 392 k-points, spin-polarised) to 58 s (2 atoms, 3,840 k-points, spin-polarised) on 4 vCPUs (AMD EPYC), summing to 5.1 min.", "r²SCAN single point, 4 runs (spin-polarised): from 6 s (8 atoms, 896 k-points, light settings) to 9.7 min (64 atoms, 120 k-points) on 16 vCPUs (AMD EPYC), summing to 10 min.", "r²SCAN relaxation (2 atoms, 3,920 k-points, spin-polarised, 7 steps): 20 s on 4 vCPUs (AMD EPYC).", "r²SCAN relaxation, 5 runs (spin-polarised): from 15 s (2 atoms, 8,788 k-points, 6 steps) to 6.5 min (64 atoms, 48 k-points, 4 steps) on 16 vCPUs (AMD EPYC), summing to 8.3 min.", "r²SCAN relaxation, with its SCF unconverged (4 atoms, 864 k-points, spin-polarised, 3 steps): 2.4 min on 4 vCPUs (AMD EPYC).", "r²SCAN relaxation (4 atoms, 864 k-points, spin-polarised, 15 steps): 3.8 min on 16 vCPUs (AMD EPYC).", "r²SCAN relaxation (4 atoms, 784 k-points, spin-polarised, 4 steps): 58 s on 4 vCPUs (AMD EPYC).", "r²SCAN single point with band energies (2 atoms, 8,788 k-points, bands at 748 k-points, spin-polarised): 27 s on 4 vCPUs (AMD EPYC).", "The learned potential PET-OMat, relaxations of the shaken end members, with the choice of their supercell (64 atoms): 29 s on 4 vCPUs (AMD EPYC).", "icet and the learned potential PET-OMat, search for a special quasirandom structure, and its relaxation to start DFT from (64 atoms): 40 s on 4 vCPUs (AMD EPYC).", "Together these used 7.1 vCPU-hours and 13 s of an H100.", "Of these, the runs added for a random alloy's supercell (methods run: r²SCAN, a learned potential) used 7.1 vCPU-hours.", "A calculation may also rest on runs that weren't added for it.", "Its runs, timed or not, include those on its pure end members."]}}